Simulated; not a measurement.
{"formula": "SrSiF6", "space_group": "R-3m", "property": "Seebeck coefficient against doping and temperature", "of": {"carriers": "holes"}, "method": {"name": "Boltzmann equation at a constant relaxation time, on HSE06's bands with spin–orbit coupling, as our own script fitted them to its levels and r²SCAN's", "program": "The DFT code and BoltzTraP2 26.3.1", "known_error": "In our only tests with gaps over 1 eV in r²SCAN, on three oxides and TiCoSb, whose gaps reach 2.2 eV, it fell short of all 14 measured coefficients, typically by a third."}, "notes": ["BoltzTraP2 interpolated the bands from 86 k-points that symmetry leaves distinct, and misses further points near the edges by about 1 meV.", "Each mass is that of one parabolic band with as many holes and the same conductivity or Seebeck coefficient.", "The values without an axis are for grains of all orientations side by side.", "While one sign of carrier conducts, the coefficient depends on how the relaxation time changes with energy, and not on its length. The second set of values has scattering in proportion to the density of states, which in doped crystals missed measurements by more, nearly always falling short, and sometimes had the wrong sign.", "Doping only moves the Fermi level in the static crystal's bands, which is crude at 10²¹ per cm³. Phonon drag and polarons are left out, and whether the crystal can be so doped or so heated isn't calculated.", "The remaining notes are on the crystal's structure and ground state.", "The gap of a halide in r²SCAN is typically 25 to 35% too narrow, by our tests."], "caution": "Some of these results are doubtful; see the notes after them.", "structure": {"cell": {"a": 6.968, "c": 6.643}, "sites": [["Sr", "3a", 0, 0, 0], ["Si", "3b", 0, 0, 0.5], ["F", "18h", 0.1129, 0.8871, 0.651]], "relaxed_in": "r²SCAN", "starting_structure": "a calculated one, made by putting other elements into a structure from the Materials Project or the Crystallography Open Database and relaxing it with the learned potential PET-OMat"}, "values": {"net_doping_per_cm3": [1e+18, 1e+19, 1e+20, 1e+21], "seebeck_coefficient_microvolt_per_K": {"300 K": [643, 445, 251, 91], "600 K": [732, 533, 337, 153], "900 K": [779, 580, 383, 191]}, "seebeck_coefficient_with_scattering_by_density_of_states_microvolt_per_K": {"300 K": [591, 393, 204, 57], "600 K": [678, 480, 284, 105], "900 K": [726, 528, 330, 140]}, "seebeck_coefficient_by_axis_microvolt_per_K": {"a": {"300 K": [643, 445, 252, 91], "600 K": [732, 533, 336, 152], "900 K": [778, 580, 382, 190]}, "c": {"300 K": [642, 444, 250, 90], "600 K": [732, 534, 338, 155], "900 K": [784, 586, 388, 198]}}, "conductivity_over_relaxation_time_1e18_per_ohm_m_s": {"300 K": [0.0099, 0.099, 0.98, 9.3], "600 K": [0.0092, 0.092, 0.91, 8.6], "900 K": [0.0081, 0.081, 0.81, 7.6]}, "conductivity_over_relaxation_time_by_axis_1e18_per_ohm_m_s": {"a": {"300 K": [0.013, 0.13, 1.3, 12], "600 K": [0.012, 0.12, 1.2, 11], "900 K": [0.011, 0.11, 1.1, 9.9]}, "c": {"300 K": [0.0037, 0.037, 0.37, 3.4], "600 K": [0.0034, 0.034, 0.34, 3.2], "900 K": [0.0031, 0.031, 0.3, 2.9]}}, "fermi_level_below_the_valence_band_top_eV": {"300 K": [-0.13, -0.07, 0.0, 0.1], "600 K": [-0.31, -0.19, -0.07, 0.08], "900 K": [-0.52, -0.34, -0.16, 0.04]}, "conductivity_mass_in_electron_masses": {"300 K": [2.9, 2.9, 2.9, 3.0], "600 K": [3.1, 3.1, 3.1, 3.3], "900 K": [3.5, 3.5, 3.5, 3.7]}, "seebeck_mass_in_electron_masses": {"300 K": [3.2, 3.2, 3.2, 3.2], "600 K": [3.2, 3.2, 3.2, 3.1], "900 K": [3.0, 3.0, 3.0, 3.0]}, "highest_power_factor_over_relaxation_time_1e10_W_per_m_K2_s": {"300 K": 8.3, "600 K": 20, "900 K": 28}, "doping_at_that_power_factor_per_cm3": {"300 K": 5e+20, "600 K": 1e+21, "900 K": 1e+21}, "seebeck_coefficient_at_that_power_factor_microvolt_per_K": {"300 K": 136, "600 K": 155, "900 K": 191}, "gap_of_these_bands_eV": 10.07}, "ground_state": {"method": "r²SCAN", "program": "dft", "energy_above_hull_meV_per_atom": 0, "magnetic_order": "none"}, "notes_on_the_results": {"notes": ["The bands are r²SCAN's, corrected by a fit to HSE06's own levels at 61 k-points. Near the edges the fit misses a point that is left out of it by about 1 meV, on average.", "The bands have a gap of 10.07 eV, against a gap of 8.69 eV in r²SCAN with spin–orbit coupling.", "Within 0.3 eV of their top, the valence bands have maxima at Γ (one valley).", "The highest power factor is sought among the dopings of 10¹⁷ to 10²¹ per cm³ that give the coefficient the carriers' own sign, and leave the Fermi level within 0.5 eV of the gap. At 900 K it is still rising at one of those limits.", "The remaining notes are on the crystal's structure and ground state.", "Learned potentials relaxed some other structures of this formula and put them higher, and DFT didn't calculate them, so one may still be lower."]}, "run_times": {"this_property": ["r²SCAN+SOC single point with band energies, 2 runs (8 atoms, 5×5×5 k-mesh): 8 s (bands at 42 k-points) and 11 s (bands at 65 k-points) on 16 vCPUs (AMD EPYC).", "r²SCAN+SOC single point with band energies, 2 runs (8 atoms, 5×5×5 k-mesh): 7 s (bands at 3 k-points) and 9 s (bands at 13 k-points) on 4 vCPUs (AMD EPYC).", "Gaussian-process model of a hybrid's correction to the bands, 3 runs: 1 to 2 s each on 4 vCPUs, summing to 4 s.", "HSE06+SOC single point with band energies, 2 runs (8 atoms, 4×4×4 k-mesh, light settings): 42 s (bands at 20 k-points) and 56 s (bands at 28 k-points) on 16 vCPUs (AMD EPYC).", "BoltzTraP2, band interpolation and Boltzmann transport (8 atoms, 7 bands, 86 irreducible k-points): 9 s on 4 vCPUs (Intel Xeon).", "BoltzTraP2, band interpolation and search for valleys (8 atoms, 7 bands, 86 irreducible k-points): 3 s on 4 vCPUs (Intel Xeon).", "Together these used 33 vCPU-minutes."]}}